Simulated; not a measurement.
{"series": "Permittivity and gap: rutile TiO₂, as a (110) film under biaxial strain", "what_changes": "the strain", "about": "These values are gathered from the members' own records, and the series may have further members that aren't given here. A pair of members is compared in the methods that have both. The methods disagree on it if two put it in opposite orders, each by more than any stated margin, and it's otherwise too close to tell if one is within that margin. Signs are counted likewise. A percentage is null where the mean size is within the margin. Agreement between methods doesn't show that they're right.", "quantities": [{"quantity": "1000 over the static permittivity normal to the film", "methods_and_checks": ["DFT in VASP at 0 K, in small ordered cells, from structures that the learned potential PET-MAD proposed. Each functional has its own relaxations. A ferroelectric cell's permittivity is that of one frozen domain. So a dopant or strain that makes it more polar can lower it here, and yet raise it at room temperature, by bringing the Curie point nearer. No such permittivity has a check against measurements. Of the checks against measurements that bear on such cells, r²SCAN+rVV10 passed 1 and missed 3, as the members' records say. Undoped rutile TiO₂ is much too soft here. Its permittivity in r²SCAN+rVV10 is about 270 along a and 440 along c, against a measured 90 and 167 at room temperature, and 115 and 251 at 4 K (Samara and Peercy). So it probably turns polar too readily with strain or dopants. In PBEsol even the stress-free crystal distorts, by its vibration at (½, ½, ¼), which the real one doesn't."], "agreement": {"margin": 0.4, "all methods": {"on_each_pair's_order": {"agree": 26, "disagree": 8, "too_close_to_tell": 2}}, "LDA against r²SCAN+rVV10": {"on_each_pair's_order": {"agree": 31, "disagree": 3, "too_close_to_tell": 2}, "mean_difference": 0.633, "mean_absolute_difference_as_percent_of_the_mean_size": 17.0}}}, {"quantity": "1000 over the mean static permittivity", "methods_and_checks": ["DFT in VASP at 0 K, in small ordered cells, from structures that the learned potential PET-MAD proposed. Each functional has its own relaxations. A ferroelectric cell's permittivity is that of one frozen domain. So a dopant or strain that makes it more polar can lower it here, and yet raise it at room temperature, by bringing the Curie point nearer. No such permittivity has a check against measurements. Of the checks against measurements that bear on such cells, r²SCAN+rVV10 passed 1 and missed 3, as the members' records say. Undoped rutile TiO₂ is much too soft here. Its permittivity in r²SCAN+rVV10 is about 270 along a and 440 along c, against a measured 90 and 167 at room temperature, and 115 and 251 at 4 K (Samara and Peercy). So it probably turns polar too readily with strain or dopants. In PBEsol even the stress-free crystal distorts, by its vibration at (½, ½, ¼), which the real one doesn't."], "agreement": {"margin": 0.4, "all methods": {"on_each_pair's_order": {"agree": 27, "disagree": 3, "too_close_to_tell": 6}}, "LDA against r²SCAN+rVV10": {"on_each_pair's_order": {"agree": 30, "disagree": 0, "too_close_to_tell": 6}, "mean_difference": -0.0778, "mean_absolute_difference_as_percent_of_the_mean_size": 8.8}}}, {"quantity": "the permittivity between fields of ±1 MV/cm normal to the film", "methods_and_checks": ["DFT in VASP at 0 K, in small ordered cells, from structures that the learned potential PET-MAD proposed. Each functional has its own relaxations. Of the checks against measurements that bear on such cells, r²SCAN+rVV10 passed none and missed 1, as the members' records say."], "agreement": {"margin": 6.1, "all methods": {"on_each_pair's_order": {"agree": 30, "disagree": 6}}, "LDA against r²SCAN+rVV10": {"on_each_pair's_order": {"agree": 36, "disagree": 0}, "mean_difference": -22.8, "mean_absolute_difference_as_percent_of_the_mean_size": 13.1}}}, {"quantity": "the gap, in eV", "methods_and_checks": ["DFT in VASP at 0 K, in small ordered cells, from structures that the learned potential PET-MAD proposed. Each functional has its own relaxations, but for the hybrids and any G₀W₀, which are on the r²SCAN+rVV10 structures. Of the checks against measurements that bear on such cells, HSE06 passed 1 and missed none, as the members' records say."], "agreement": {"margin": 0.02, "all methods": {"on_each_pair's_order": {"agree": 22, "disagree": 0, "too_close_to_tell": 14}}, "LDA against r²SCAN+rVV10": {"on_each_pair's_order": {"agree": 24, "disagree": 0, "too_close_to_tell": 12}, "mean_difference": -0.378, "mean_absolute_difference_as_percent_of_the_mean_size": 16.7}, "HSE06 against r²SCAN+rVV10": {"on_each_pair's_order": {"agree": 26, "disagree": 0, "too_close_to_tell": 10}, "mean_difference": 1.2, "mean_absolute_difference_as_percent_of_the_mean_size": 53.0}, "dielectric-dependent hybrid against r²SCAN+rVV10": {"on_each_pair's_order": {"agree": 26, "disagree": 0, "too_close_to_tell": 10}, "mean_difference": 0.828, "mean_absolute_difference_as_percent_of_the_mean_size": 36.6}}}]}